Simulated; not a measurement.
{"formula": "RbH2PO4", "space_group": "I-42d", "property": "the elastic constants, and the bulk, shear and Young's moduli", "method": {"name": "small strains, starting from the crystal as relaxed in revTPSS", "program": "VASP 6.6.1", "run_in": "revTPSS", "as_run": ["VASP strained the relaxed crystal, in revTPSS."], "in_general": "The cell is strained slightly along each independent direction, its atoms are relaxed, and the elastic constants are read from the stresses, in the ground state's own method and magnetic order. The moduli are Hill's means for a dense polycrystal at 0 K. They say how a perfect crystal gives at first, and nothing of when it yields or breaks. Our DFT code, VASP or ABINIT gives the forces and stresses, and our own scripts fit the constants to them. Outside our DFT code they also relax the atoms, and they correct VASP's stress for its cutoff.", "caveats": ["In the real crystal, the H of each of the shortest hydrogen bonds lies in one of two places at random. Here it lies midway between them."]}, "notes": ["VASP strained the relaxed crystal, in revTPSS."], "caution": "Some of these results are doubtful; see the notes after them.", "values": {"bulk_modulus_in_GPa": null, "shear_modulus_in_GPa": null, "Young's_modulus_in_GPa": null}, "structure": {"cell": {"a": 7.685, "c": 7.324}, "sites": [["Rb", "4a", 0, 0, 0], ["H", "8d", 0.3679, 0.25, 0.125], ["P", "4b", 0, 0, 0.5], ["O", "16e", 0.0923, 0.6378, 0.8711]], "relaxed_in": "revTPSS", "starting_structure": "a calculated one from the Materials Project"}, "notes_on_the_results": {"notes": ["Stiffness: a strain of about 1% moves atoms by up to 0.27 Å, and that cell ends about 19 meV per atom below the relaxed crystal. So the crystal is unstable, or only a small barrier keeps it from a lower structure, and there are no reliable elastic constants. Atoms of the site H move furthest, one of them roughly along b, under the strain ε₃ = +1%, ε₆ = −1.5% (x along a and y in the plane of a and b).", "A linear fit to the stresses all the same gives, in GPa, C₁₁ = 65.4, C₁₂ = −11.3, C₁₃ = 14.8, C₃₃ = 46.8, C₄₄ = 12.2, C₆₆ = 0.7 (atoms relaxed under strains of about 1%, x along a and y in the plane of a and b). Hill's mean of those gives a bulk modulus of 23.8 GPa and a shear modulus of 9.3 GPa. These numbers may be far off, and don't count as results.", "That fit includes the lower structure's stress, so its numbers aren't this crystal's."]}, "run_times": {"this_calculation": ["The learned potential PET-OMat, finite-difference Hessian to precondition DFT's relaxation, 4 runs (16 atoms): 12 to 13 s each on 4 vCPUs (AMD EPYC), summing to 50 s.", "VASP, revTPSS relaxation in a fixed cell for the elastic constants, 4 runs (16 atoms, 5×5×5 k-mesh): from 12 min (12 steps) to 31 min (18 steps) on 16 vCPUs, summing to 81 min.", "Together these used 22 vCPU-hours."]}}